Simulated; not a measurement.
{"formula": "K2WBr6", "space_group": "I4/m", "property": "lattice thermal conductivity", "of": {"temperature_K": 600}, "method": {"name": "the phonons' Boltzmann equation with three-phonon, four-phonon and isotope scattering but none by spins, and wave-like tunnelling between branches, on forces from r²SCAN+U+rVV10", "program": "The DFT code, phono3py 4.13 and FourPhonon 1.3, with our own scripts for the force constants", "known_error": "In our tests near 300 K, some in PBEsol, crystals that were too anharmonic for this method or had imaginary modes came out at 0.3 to 4 times the measured value."}, "notes": ["The crystal is taken as perfectly ordered, and any mixing of its elements on one kind of site, as in a solid solution, would usually lower the conductivity, and greatly if their masses differ widely.", "The forces are those of the antiferromagnetic state that was calculated, at 0 K. Heat that the spins carry is left out, and so is their scattering of phonons. That scattering would lower the lattice's part, above all where the spins are disordered. In our test at 300 K, MnF₂, MnO and MnTe, and NiO and Fe₂O₃ with a U, came out at 0.7 to 1.4 times their measured conductivities, but Cr₂O₃ at 3.4 times.", "An element's sites are numbered in the order in which the structure lists them.", "Wavevectors q are in the reciprocal axes of the conventional cell.", "The values leave out spin–orbit coupling.", "The remaining notes are on the crystal's structure and ground state.", "The magnetic orders were compared without spin–orbit coupling, which is strong on W, and can change which is lowest.", "r²SCAN+U+rVV10 can choose the wrong magnetic order, or give one to a crystal that really has none."], "caution": "Some of these results are doubtful; see the notes after them.", "values": {"conductivity_W_per_m_K": null}, "structure": {"cell": {"a": 7.025, "c": 11.175}, "sites": [["K", "4d", 0, 0.5, 0.25], ["W", "2a", 0, 0, 0], ["Br", "4e", 0, 0, 0.2329], ["Br", "8h", 0.1928, 0.3047, 0]], "relaxed_in": "r²SCAN+U+rVV10 (U = 3 eV on W)", "starting_structure": "a calculated one, made by putting other elements into a structure from the Materials Project or the Crystallography Open Database and relaxing it with the learned potential PET-OMat"}, "ground_state": {"method": "r²SCAN+U+rVV10", "program": "dft", "energy_above_hull_meV_per_atom": 0, "magnetic_order": "antiferromagnetic"}, "notes_on_the_results": {"notes": ["The conductivity isn't settled, since in displacements as large as thermal motion's at 600 K the cubic forces are 31.0% of the harmonic ones, and we trust force constants of the lattice at rest only up to 30%. The fitted force constants give no imaginary phonon.", "Its phonons' widths are on average 25.2% of their frequencies, counting none as over 100%, where we trust this perturbation theory only up to 8%. Without four-phonon scattering, whose calculated rates are unsure once they are so high, the mean width would be 15.0%. The solution itself came to 0.28 W/(m K), as a mean over directions. That and the figures below may be far off, and count as no values. In our tests, crystals that were too anharmonic mostly came out at 0.4 to 0.9 times their measured conductivities, but CuI at 4 times. The force constants were fitted to the forces in 66 randomly displaced supercells, with Born charges found by perturbation theory with PBEsol+U, on the crystal as relaxed in that, with a U of 6.2 eV on W.", "By direction, the solution came to 0.28 W/(m K) in the plane of a and b, and 0.29 along c.", "The heat capacity is 1.34 MJ/(m³ K). In displacements as large as classical thermal motion's, the cubic forces are 31% of the harmonic ones. The strongest bonds set that figure, which says little of a loosely held atom. Over all the modes, most of which carry little heat, the phonons' widths are on average 25.2% of their frequencies, and would be 15.0% without four-phonon scattering. Four-phonon collisions make 30% of the scattering of those that carry the heat.", "Half of the heat is carried by phonons below 20 cm⁻¹, and nine tenths below 121, in a spectrum that reaches 236 and whose widest gap runs from 133 to 169. Half is carried by free paths of over 4.0 nm, in modes that hold 0.79% of the heat capacity. Half is carried by phonons that are faster than 1.2 km/s, and half by those that live longer than 2.8 ps. These medians follow whichever modes still carry the heat, so more scattering can raise them.", "By frequency, in steps of 25 cm⁻¹ from zero, the shares of the heat are 62, 18, 3, 4, 2, 0, 0, 0 and 4%, with 5% above 225. By branch, counted from the lowest at each wavevector, the first 6 carry 29, 28, 21, 1, 1 and 1%, and the other 21 together 19%.", "These are the 8 modes with the largest shares of the heat on this mesh of 1,134 wavevectors, each with its number of equivalent wavevectors, its frequency, speed and lifetime, and their joint share: branch 1 at q = (1/9, 0, 0), ×4, 6 cm⁻¹, 1.2 km/s, 44 ps, 4.7%; branch 3 at q = (1/9, 0, 1/7), ×8, 17 cm⁻¹, 2.4 km/s, 4.6 ps, 3.4%; branch 2 at q = (1/9, 0, 0), ×4, 6 cm⁻¹, 1.2 km/s, 30 ps, 3.4%; branch 1 at q = (1/9, 0, 1/7), ×8, 7 cm⁻¹, 1.1 km/s, 23 ps, 3.3%; branch 3 at q = (1/9, 0, 0), ×4, 15 cm⁻¹, 2.7 km/s, 5.1 ps, 2.9%; branch 3 at q = (0, 0, 1/7), ×2, 11 cm⁻¹, 2.6 km/s, 14 ps, 2.7%; branch 2 at q = (1/9, 0, 1/7), ×8, 10 cm⁻¹, 1.5 km/s, 8.9 ps, 2.5%; branch 2 at q = (0, 0, 1/7), ×2, 5 cm⁻¹, 1.2 km/s, 52 ps, 2.0%. The modes nearest Γ also stand for the longer waves that the mesh misses, so their shares, and those of the lowest frequencies, depend on the mesh. The four-phonon rates are sampled at random, so the lifetime and share of a mode that is scattered mostly that way can be far off.", "It would be 24% higher without four-phonon scattering, the same with one isotope of each element, and the same by relaxation times, which treat every collision as resisting the flow. Tunnelling between modes gives 51% of it, or 0.14 W/(m K), which is left out of the shares of the heat above. Our own correction for the longest sound waves, which phono3py's mesh samples poorly, gives 6% of the conductivity. In grains of 100 nm, whose walls scatter every phonon, it is 0.27 W/(m K), or 96% as much. That includes 0.14 W/(m K) of tunnelling, which was calculated again with the walls' scattering added to the modes' widths. Of the heat in those grains, tunnelling aside, half is carried below 22 cm⁻¹ and nine tenths below 178, and the lowest three branches carry 76%. With tunnelling, the conductivity within such a grain is 0.26 W/(m K) along a, 0.26 along b and 0.27 along c. Tunnelling isn't calculated again for the mean values without four-phonon scattering and with one isotope of each element, but is held at 0.14 W/(m K).", "By the fitted force constants, the lowest optical mode at Γ is 36 cm⁻¹, with 99% of its kinetic energy on Br (54% on Br1 and 45% on Br2); and the lowest mode of the waves that double the cell, at q = (1/2, 0, 1/2), is 20 cm⁻¹, with 63% of its kinetic energy on Br (42% on Br2 and 21% on Br1) and 27% on W. Under 40 cm⁻¹ the fit can be off by tens of cm⁻¹, and can hide a weak instability. A mode can be low because its atoms are heavy, so these shares needn't show which atom is held most loosely.", "At 600 K its phonons are strongly damped. Heat then also shifts their frequencies, which is left out, and can change the value by a third or more.", "A separate calculation of its harmonic spectrum, by frozen waves, found no imaginary mode at its own wavevectors.", "The remaining notes are on the crystal's structure and ground state.", "The gap in r²SCAN+U+rVV10 may be too narrow, but a U on Mo or W can also open a gap in a crystal that is really a metal."]}, "run_times": {"this_property": ["Drawing of randomly displaced supercells: 1 s on 4 vCPUs (AMD EPYC).", "r²SCAN+U+rVV10 single point, 70 runs (spin-polarised): from 32 s (54 atoms, 4 k-points) to 11 min (90 atoms, 6 k-points) on 16 vCPUs, summing to 2.7 h.", "PBEsol+U single point, 5 runs (18 atoms, spin-polarised): from 11 s (8 k-points, light settings) to 34 s (64 k-points) on 4 vCPUs (Intel Xeon), summing to 87 s.", "PBEsol+U search for the lowest filling of the orbitals, 2 runs (18 atoms, 4 k-points, spin-polarised, light settings): 9 to 47 s each on 4 vCPUs (Intel Xeon).", "PBEsol+U relaxation (18 atoms, 16 k-points, spin-polarised, 5 steps): 9 s on 16 vCPUs (Intel Xeon).", "PBEsol+U single point with band energies, 2 runs (18 atoms, 64 k-points, spin-polarised): 10 s (bands at 7 k-points) and 22 s (bands at 40 k-points) on 16 vCPUs (Intel Xeon).", "PBEsol+U DFPT permittivity and Born charges with their ground state (18 atoms, 36 k-points, further k-points of its own for the field's response, spin-polarised): 88 s on 16 vCPUs (Intel Xeon).", "phono3py and FourPhonon, phonon Boltzmann transport with three-phonon scattering and randomly sampled four-phonon processes, after a fit of force constants to given forces (9 atoms, 1,134 three-phonon q-points): 2.8 min on 16 vCPUs (AMD EPYC).", "Together these used 45 vCPU-hours."]}}